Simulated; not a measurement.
{"formula": "Y3Sc2Ga3O12", "space_group": "Ia-3d", "property": "Bader charges", "method": {"name": "r²SCAN, with Bader's analysis of the density", "program": "our DFT code", "known_error": "In our tests on over 100 crystals, our DFT code's and VASP's mean charges of an element differed by 0.01 e in the median, and by about 0.3 e at most, in perchlorates, where our DFT code's match a calculation with all the electrons."}, "notes": ["A Bader charge is not an oxidation state: in a salt it's usually smaller, and in an alloy it also counts how the atoms share the space.", "Our own script averages the atoms' charges, and gives any maximum of the density on a bond between two like atoms of a non-metal or metalloid to those atoms.", "The remaining notes are on the crystal's structure and ground state.", "The gap in r²SCAN is typically 20 to 30% too narrow, by our tests."], "structure": {"cell": {"a": 12.482}, "sites": [["Y", "24c", 0.125, 0, 0.25], ["Sc", "16a", 0, 0, 0], ["Ga", "24d", 0.375, 0, 0.25], ["O", "96h", 0.0282, 0.0586, 0.6546]], "relaxed_in": "r²SCAN", "starting_structure": "a calculated one from the Materials Project"}, "values": {"mean_charges_e": {"Y": 2.28, "Sc": 2.12, "Ga": 1.9, "O": -1.4}, "mean_basin_volumes_Å3": {"Y": 12.2, "Sc": 8.2, "Ga": 8.8, "O": 13.7}}, "ground_state": {"method": "r²SCAN", "program": "our DFT code", "energy_above_hull_meV_per_atom": 0, "magnetic_order": "none"}, "run_times": {"this_property": ["Our DFT code, r²SCAN single point with Bader charges (80 atoms, 4×4×4 k-mesh): 38 s on 16 vCPUs (Intel Xeon)."]}}